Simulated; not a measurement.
{"formula": "BeIn2Se4", "space_group": "I-4", "property": "refractive index and optical absorption", "method": {"name": "r²SCAN+rVV10 by independent particles, moved to HSE06's gap, without excitons, local fields, phonons or spin–orbit coupling", "program": "dft", "known_error": "In our tests on 54 crystals with direct gaps over 1.2 eV, it missed the refractive index measured below the gap by 3% on average, while Abbe numbers were about a quarter too high, and absorption near the edge was often only half the measured."}, "notes": ["The onsets share the error of HSE06's gap. In our tests on 150 semiconductors to which it gave 1 to 4 eV, HSE06 missed the measured gap by 0.3 eV on average, and was up to about 1 eV too narrow in ionic ones.", "The remaining notes are on the crystal's structure and ground state.", "The gap in r²SCAN+rVV10 is typically 20 to 30% too narrow, by our tests."], "caution": "Some of these results are doubtful; see the notes after them.", "values": {"refractive_index_at_long_wavelengths": 2.6, "electronic_permittivity": 6.79, "refractive_index_at_589_nm": 2.88, "refractive_index_at_589_nm_by_polarisation": {"across c": 2.93, "along c": 2.78}, "birefringence_at_long_wavelengths": 0.088, "birefringence_at_589_nm": 0.148, "abbe_number": null, "onset_of_direct_absorption_at_1_per_μm_eV": 2.24, "onset_above_band_gap_eV": 0.04, "onset_of_direct_absorption_at_10_per_μm_eV": 3.17, "direct_absorption_at_589_nm_per_μm": 0, "efficiency_of_an_ideal_solar_cell_0.5_μm_thick_by_direct_absorption_percent": 17.1}, "structure": {"cell": {"a": 5.555, "c": 11.368}, "sites": [["Be", "2a", 0, 0, 0], ["In", "2b", 0, 0, 0.5], ["In", "2c", 0, 0.5, 0.25], ["Se", "8g", 0.1982, 0.2473, 0.8756]], "relaxed_in": "r²SCAN+rVV10", "starting_structure": "a guess, made by putting other elements into another crystal's structure, and relaxing or resizing it with learned potentials"}, "ground_state": {"method": "r²SCAN+rVV10", "program": "dft", "energy_above_hull_meV_per_atom": 1, "magnetic_order": "none"}, "notes_on_the_results": {"notes": ["Every transition is moved up by 0.46 eV, which makes the least direct gap 2.20 eV, as in HSE06. That is also its band gap.", "The transition across r²SCAN+rVV10's least direct gap, at Γ, is allowed: its Kane energy 2|p|²/m is 6.07 eV, as a mean over polarisations (9.1 across c and 0.00 along c). That is summed over the 2 transitions within about 0.03 eV of the lowest. Another strong transition lies only 0.12 eV higher, and isn't counted.", "Some polarisation reaches 1 per μm at 2.22 eV, and at 2.34 eV all of them do, a spread of 0.12 eV. By axis, it is first reached at 2.22 eV across c and 2.34 eV along c.", "Up to 9 eV, the mean ε₂, smoothed by 0.1 eV, has peaks of 8.9 at 4.8 eV and 9.9 at 6.2 eV.", "The mean index rises by 0.2204 from 656 to 486 nm, for an Abbe number of 8.5, which doesn't count, since the crystal absorbs at or near those wavelengths.", "Sunlight (AM1.5G) offers 10.6 mA/cm² above the band gap of 2.20 eV, of which a film 500 nm thick on a mirror, with no reflection at its front, absorbs 9.8. With only the radiative loss of a perfect absorber with that gap, a film's efficiency would be 17.1%.", "Spin–orbit coupling, which is left out, narrows the least direct gap by 0.14 eV, and may move the onsets by as much. The absorption at 589 nm could then be much stronger."]}, "run_times": {"this_property": ["HSE06 single point (7 atoms, 4×4×4 k-mesh): 14 s on 16 vCPUs (Intel Xeon).", "r²SCAN+rVV10 single point with independent-particle optics (7 atoms, 5×5×5 k-mesh, 79 bands, k·p interpolation between the k-points): 55 s on 4 vCPUs (Intel Xeon).", "r²SCAN+rVV10 single point with independent-particle optics (7 atoms, 5×5×5 k-mesh, 1 k-point for the optics, 13 empty bands): 34 s on 4 vCPUs (Intel Xeon).", "Together these used 9.7 vCPU-minutes."]}}